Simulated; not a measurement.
{"formula": "CdBeSe2", "space_group": "Pmc2_1", "property": "band gap under pressure", "method": {"name": "r²SCAN, from cells of slightly less and more volume with the shape and atoms relaxed, at 0 K", "program": "dft", "known_error": "In our tests of r²SCAN on nine mostly stiff crystals without moments, the gap's dE/d ln V was on average 1.0 eV from the measured one and its dE/dP 7 meV per GPa, though a soft crystal's error per GPa can be many times that."}, "notes": ["The remaining notes are on the crystal's structure and ground state.", "The gap in r²SCAN is typically 20 to 30% too narrow, by our tests."], "structure": {"cell": {"a": 3.898, "b": 7.02, "c": 6.548}, "sites": [["Cd", "2a", 0, 0.1741, 0], ["Be", "2b", 0.5, 0.3448, 0.4937], ["Se", "2a", 0, 0.1921, 0.4025], ["Se", "2b", 0.5, 0.3738, 0.8363]], "relaxed_in": "r²SCAN", "starting_structure": "a calculated one from the Alexandria database"}, "values": {"gap_slope_with_pressure_meV_per_GPa": 42.4, "gap_slope_with_log_volume_eV": -2.63, "least_direct_gap_slope_with_log_volume_eV": -2.63, "hydrostatic_bulk_modulus_GPa": 62.0}, "ground_state": {"method": "r²SCAN", "program": "dft", "energy_above_hull_meV_per_atom": 53, "band_gap_eV": 2.06, "magnetic_order": "none"}, "notes_on_the_results": {"notes": ["With 2% less and more volume (steps of 0.02 in ln V), and the shape and atoms relaxed, the pressure changes by +1.29 and −1.19 GPa, which is a bulk modulus of 62.0 GPa. Each 1% of volume changes a by 0.44%, b by 0.28% and c by 0.28%.", "The r²SCAN gap changes by +52 meV when squeezed and by −53 meV when stretched, so dE/d ln V is −2.63 eV and dE/dP is 42.4 meV per GPa.", "The gap stays direct, so the least direct gap has nearly the same slope."]}, "run_times": {"this_property": ["r²SCAN relaxation in a fixed cell, 6 runs (8 atoms, 224 k-points): from 10 s (2 steps) to 18 s (4 steps) on 16 vCPUs (AMD EPYC), summing to 82 s.", "r²SCAN single point with band energies, 3 runs (8 atoms, 54 k-points, bands at 58 k-points): 11 s each on 4 vCPUs (AMD EPYC), summing to 33 s.", "Together these used 24 vCPU-minutes."]}}